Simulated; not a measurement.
{"formula": "Sr2RhIrN2", "space_group": "Pmmm", "property": "electric field gradients and quadrupole couplings", "method": {"name": "r²SCAN", "program": "dft", "known_error": "These runs use's own PAW data, which differ from the ground state's."}, "notes": ["The gradients are for atoms at rest. Vzz is the tensor's principal value of largest size. A coupling is the size of eQVzz/h, for the isotope's tabulated quadrupole moment Q (Stone, IAEA, INDC(NDS)-0833, 2021). A site's number counts its element's sites in the structure's order.", "Spin–orbit coupling is left out, which can move the gradients at and beside Ir. In our tests it moved some heavy elements' by next to nothing, and Bi's in Bi₂Se₃ by over half."], "caution": "Some of these results are doubtful; see the notes after them.", "structure": {"cell": {"a": 3.737, "b": 3.777, "c": 7.871}, "sites": [["Sr", "2q", 0, 0, 0.2485], ["Rh", "1f", 0.5, 0.5, 0], ["Ir", "1h", 0.5, 0.5, 0.5], ["N", "1b", 0.5, 0, 0], ["N", "1g", 0, 0.5, 0.5]], "relaxed_in": "r²SCAN", "starting_structure": "a calculated one from the Open Quantum Materials Database"}, "values": {"sites": {"Sr": {"Vzz_1e21_V_per_m2": -4.24, "asymmetry": 0.17, "isotope": "87Sr", "quadrupole_coupling_size_MHz": 31.3, "highest_NQR_line_MHz": 5.2}, "Rh": {"Vzz_1e21_V_per_m2": -15.0, "asymmetry": 0.14}, "Ir": {"Vzz_1e21_V_per_m2": -58.1, "asymmetry": 0.01, "Vzz_axis": "along a (towards a neighbouring N)", "isotope": "191Ir", "quadrupole_coupling_size_MHz": 1147, "highest_NQR_line_MHz": 574}, "N1": {"Vzz_1e21_V_per_m2": -4.75, "asymmetry": 0.09, "isotope": "14N", "quadrupole_coupling_size_MHz": 2.35, "highest_NQR_line_MHz": 1.81}, "N2": {"Vzz_1e21_V_per_m2": -5.06, "asymmetry": 0.0, "isotope": "14N", "quadrupole_coupling_size_MHz": 2.5, "highest_NQR_line_MHz": 1.88}}}, "ground_state": {"method": "r²SCAN", "program": "dft", "energy_above_hull_meV_per_atom": 0, "magnetic_order": "none"}, "notes_on_the_results": {"notes": ["By Löwdin's projections in the DFT code, Ir's d orbitals hold 7.74 electrons, and dxy + dx²−y² − (dxz + dyz)/2 − dz² is +1.03, with z along the axis of Vzz. These counts move charge from anions to cations, so they compare only between sites with like neighbours, and to about 0.03 electron. A positive imbalance makes Vzz more positive, but uneven p orbitals, which aren't counted, often outweigh it.", "The gradient at Ir is less sure than the known error says.", "At Sr, Rh, N1 and N2, a coarser mesh of k-points may change the gradient by up to a quarter, or by 0.04 × 10²¹ V/m² where it is small."]}, "run_times": {"this_property": ["r²SCAN single point with electric field gradients (6 atoms, 3,388 k-points): 40 s on 4 vCPUs (Intel Xeon).", "r²SCAN single point with electric field gradients on a coarser k-mesh as a check (6 atoms, 1,690 k-points): 28 s on 4 vCPUs (Intel Xeon).", "r²SCAN single point (6 atoms, 800 k-points): 23 s on 4 vCPUs (AMD EPYC).", "Together these used 6.1 vCPU-minutes."]}}